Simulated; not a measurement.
{"material": "amorphous SiO₂/largely crystalline HfO₂ with an oxide layer of 75% Gd and 25% Mg", "family": "dipole layers between amorphous silica and largely crystalline hafnia", "design": {"dopant": "Gd", "codopant": "Mg", "share": 25}, "added_cations_1e14_per_cm2": {"Gd": 5.44, "Mg": 1.81}, "method": "Learned potentials made this structure. NEP89 quenched the two films, and PET-MAD relaxed them, and then, with every mass set to 25 u, melted the middle of the stack at 5000 K, held it at 3200 K for 4.5 ps, cooled it to 1400 K in 9 ps and then to 100 K, and relaxed it. r²SCAN in VASP at 420 eV (PAW, Γ point, dipole correction) then relaxed it for up to 12 steps, towards 0.12 eV/Å. Atoms tagged 0 stayed where the potentials put them, and those tagged 2 moved as one body. A threshold shift is the vacuum step of a blank, which is the same stack with a layer of HfO₂, less this stack's. The learned potential is poor for open 4f shells, so it melted Y in place of Gd, and only the DFT relaxation tells the two apart. There Gd is trivalent, with its 4f electrons held in the core, so their levels are left out of the gap. Our DFT code has no PAW file of Eu, Gd or Yb with 4f in the core, so VASP calculated these cells. The undoped ones are our DFT code's.", "check_against_measurements": "This method missed its check: for six elements, differences between mean shifts were 0.32 V off, where 0.25 was allowed and predicting no change gives 0.44. That supports a large change's direction, and not its size. The other quantities are unchecked. Measured with Gd alone, in other stacks: about −0.35 V from a cap of unknown dose, though +0.11 V without the gate's silicon overlayer (Caraveo-Frescas et al., Applied Physics Letters, 2012).", "limits": "There is no silicon channel, gate metal or fixed charge, and the layer was put at the interface by hand. The potentials have no explicit long-range electrostatics. PET-MAD's energies favour large dipoles more than r²SCAN's do, so it probably exaggerates differences between layers. The slab's free faces can set its gap. The melt's height is fixed by an assumed volume for each oxide, which the added thickness mostly repeats.", "note": "This is one small glass. Its step scatters from glass to glass by 0.6 to 1.2 V, depending on the layer, so only the mean of many is a prediction. A state's shares are of its weight inside VASP's PAW spheres, and another division would give other shares.", "zero_of_the_shifts": "The blank only adds HfO₂ to HfO₂, which should shift nothing, yet its vacuum step lies 0.26 ± 0.05 V from that of the stack with no layer, for an unknown cause. So the zero of these shifts is unsure by about that much, and those from the blank were mostly more negative than the measured ones.", "threshold_shift_of_all_cells_V": {"mean": -0.456, "standard_error": 0.075, "cells": 126, "mean_from_the_stack_with_no_layer": -0.186}, "r2SCAN": {"vacuum_step_hafnia_less_silica_eV": -0.953, "slab_gap_eV": 4.167, "highest_filled_state_shares": {"Si": 0.0, "O": 0.91, "Hf": 0.05, "Gd": 0.03, "Mg": 0.0}, "lowest_empty_state_shares": {"Si": 0.0, "O": 0.19, "Hf": 0.68, "Gd": 0.12, "Mg": 0.0}, "threshold_shift_V": -0.663, "largest_force_left_eV_per_angstrom": 0.153, "dopants": {"Gd": {"effective_coordination_number": 5.5, "oxygen_bond_angstrom": 2.325, "share_of_its_oxygens_on_Si": 0.46, "share_of_its_oxygens_on_Hf": 0.58}, "Mg": {"effective_coordination_number": 3.93, "oxygen_bond_angstrom": 2.015, "share_of_its_oxygens_on_Si": 0.75, "share_of_its_oxygens_on_Hf": 0.25}}, "Si_O_Si_bridges": 41, "oxygens_on_one_Si": 14, "O_O_bonds": 0}, "structure_from_the_learned_potentials": {"cell_angstrom": [10.5, 10.5, 29.0], "elements": "Si O Si O O O O O O Si O O O O Si Si O Si O Si O O O O Si O Si Si O O Si O O Si Si Si O O O Si O Si O O O Si Si Si Si O O O O O O O O O O O Si Si O O Si O O Si O O O O Hf O O O O O O O O O O O Hf Hf Hf O Hf O O O O O Hf Hf O O Hf O Hf O O O Hf O O O O Hf Hf O O Hf O O O O Hf Hf O O Hf Hf O O Hf O O Hf O O O Hf Hf O O O Hf O Hf O Hf O O O O Gd Mg Gd O O Mg Gd O Gd O O Gd Gd O O O", "tags": "1110101011001010111000011000011000001001101011011110011011100010000111001111212221121112122211122121222212112221222121112112111221111221122122221111111111111111111", "positions_angstrom": [[5.547, 9.413, 11.583], [9.738, 4.166, 10.406], [1.981, 0.089, 9.916], [9.895, 1.526, 6.24], [0.465, 3.459, 13.411], [2.95, 8.216, 5.517], [2.915, 0.951, 10.944], [3.954, 6.67, 8.942], [4.603, 2.105, 12.842], [8.615, 3.137, 11.078], [7.539, 0.433, 5.471], [5.524, 9.154, 5.442], [10.427, 8.0, 9.727], [8.316, 4.594, 7.883], [8.037, 9.417, 13.415], [4.426, 3.384, 8.765], [0.31, 6.741, 15.18], [7.225, 4.391, 9.065], [1.593, 3.431, 10.877], [0.412, 2.685, 6.782], [1.203, 8.597, 7.429], [1.874, 0.763, 8.407], [1.94, 2.366, 6.366], [7.234, 5.585, 10.19], [7.434, 5.607, 11.825], [10.326, 4.081, 6.218], [7.068, 9.426, 5.913], [8.041, 10.284, 8.512], [0.317, 2.795, 8.411], [5.214, 8.492, 10.283], [0.771, 8.012, 16.021], [9.375, 7.399, 7.463], [2.1, 6.208, 7.012], [9.219, 7.242, 5.845], [4.06, 9.236, 6.172], [2.875, 1.327, 7.217], [7.909, 4.018, 12.28], [3.12, 4.274, 8.437], [8.546, 5.795, 5.52], [4.353, 1.636, 11.303], [8.181, 10.293, 10.138], [1.636, 7.568, 6.239], [9.206, 1.726, 11.527], [5.764, 4.244, 8.412], [6.112, 5.931, 12.692], [1.477, 4.222, 12.339], [8.265, 1.59, 6.348], [4.023, 8.329, 9.199], [9.465, 0.144, 11.134], [4.555, 2.922, 10.32], [5.476, 0.466, 11.073], [0.289, 7.352, 5.313], [3.415, 0.221, 6.173], [8.76, 6.418, 12.233], [2.717, 9.114, 9.796], [9.588, 9.929, 8.177], [7.015, 9.046, 12.176], [7.636, 0.239, 14.325], [3.893, 7.753, 17.839], [7.849, 1.303, 7.927], [10.303, 8.498, 8.226], [2.657, 5.803, 8.486], [1.203, 5.448, 9.303], [7.112, 9.356, 7.545], [8.732, 4.411, 6.339], [4.313, 8.902, 7.723], [8.168, 8.371, 5.311], [0.66, 3.888, 9.615], [7.511, 3.025, 9.91], [0.486, 0.084, 10.557], [4.19, 2.051, 7.863], [7.878, 3.098, 5.846], [3.611, 9.529, 16.737], [4.897, 6.211, 15.072], [0.93, 5.701, 19.91], [7.825, 0.677, 20.061], [0.744, 4.217, 23.688], [2.892, 4.142, 13.131], [4.245, 4.217, 23.688], [0.744, 9.466, 23.688], [9.496, 1.808, 21.679], [6.104, 2.271, 15.546], [4.198, 0.591, 20.089], [7.745, 9.465, 23.688], [6.073, 0.236, 19.18], [4.451, 5.804, 16.916], [6.004, 6.96, 19.554], [4.246, 9.465, 23.688], [2.377, 7.065, 19.307], [5.996, 9.783, 21.868], [5.993, 1.81, 21.679], [9.496, 9.782, 21.868], [7.746, 5.985, 19.961], [5.6, 4.212, 17.605], [1.025, 4.292, 18.045], [2.494, 8.315, 23.259], [4.242, 7.025, 23.626], [0.65, 2.938, 19.442], [9.496, 3.066, 23.261], [3.717, 3.973, 15.728], [4.246, 5.65, 22.158], [7.747, 4.216, 23.689], [7.748, 7.024, 23.629], [4.246, 1.776, 23.635], [9.682, 6.861, 19.554], [2.495, 4.534, 21.87], [4.235, 6.15, 19.964], [0.566, 0.47, 20.023], [9.496, 4.53, 21.866], [5.996, 3.065, 23.262], [9.496, 8.314, 23.259], [7.228, 0.159, 17.39], [0.745, 7.024, 23.632], [4.247, 0.403, 22.163], [2.489, 7.061, 21.675], [8.22, 4.47, 15.649], [0.746, 1.775, 23.634], [4.753, 0.665, 17.684], [7.751, 4.762, 17.48], [0.204, 9.551, 18.355], [2.497, 1.813, 21.68], [6.13, 8.832, 19.162], [9.43, 1.842, 19.472], [2.495, 3.067, 23.263], [6.52, 6.581, 17.537], [0.63, 3.498, 16.312], [2.4, 1.364, 19.457], [5.996, 4.533, 21.87], [5.996, 7.058, 21.676], [4.578, 2.509, 16.895], [9.804, 0.84, 17.803], [0.757, 8.264, 19.916], [2.613, 5.521, 17.847], [7.746, 0.4, 22.161], [0.745, 5.652, 22.158], [2.176, 10.283, 18.131], [9.629, 5.386, 18.074], [7.745, 1.774, 23.63], [0.747, 0.403, 22.162], [10.066, 9.112, 16.297], [7.748, 5.65, 22.159], [9.498, 7.058, 21.677], [5.995, 8.315, 23.258], [2.496, 9.786, 21.871], [5.304, 9.151, 15.68], [8.178, 2.923, 18.184], [1.06, 7.656, 17.638], [2.024, 2.785, 14.894], [10.291, 6.556, 10.896], [5.311, 0.517, 14.338], [3.468, 1.13, 15.531], [4.695, 9.203, 12.943], [5.692, 7.687, 14.013], [8.216, 1.629, 16.227], [2.161, 8.772, 15.598], [9.728, 5.327, 14.065], [2.872, 2.762, 18.135], [7.784, 8.174, 14.458], [4.933, 4.328, 13.796], [7.584, 8.665, 16.695], [8.924, 8.383, 18.568], [9.381, 9.781, 12.527], [0.858, 5.695, 12.264]]}, "structure_after_r2SCAN": {"cell_angstrom": [10.5, 10.5, 29.0], "elements": "Si O Si O O O O O O Si O O O O Si Si O Si O Si O O O O Si O Si Si O O Si O O Si Si Si O O O Si O Si O O O Si Si Si Si O O O O O O O O O O O Si Si O O Si O O Si O O O O Hf O O O O O O O O O O O Hf Hf Hf O Hf O O O O O Hf Hf O O Hf O Hf O O O Hf O O O O Hf Hf O O Hf O O O O Hf Hf O O Hf Hf O O Hf O O Hf O O O Hf Hf O O O Hf O Hf O Hf O O O O Gd Mg Gd O O Mg Gd O Gd O O Gd Gd O O O", "tags": "1110101011001010111000011000011000001001101011011110011011100010000111001111212221121112122211122121222212112221222121112112111221111221122122221111111111111111111", "positions_angstrom": [[5.57, 9.384, 11.486], [9.776, 4.1, 10.424], [1.993, 0.072, 9.899], [9.895, 1.526, 6.24], [0.56, 3.356, 13.23], [2.95, 8.216, 5.517], [2.921, 0.949, 10.901], [3.954, 6.67, 8.942], [4.626, 2.057, 12.745], [8.635, 3.102, 11.071], [7.539, 0.433, 5.471], [5.524, 9.154, 5.442], [10.455, 8.033, 9.73], [8.316, 4.594, 7.883], [8.151, 9.328, 13.358], [4.426, 3.384, 8.765], [0.418, 6.725, 14.91], [7.23, 4.377, 9.058], [1.692, 3.413, 10.763], [0.412, 2.685, 6.782], [1.203, 8.597, 7.429], [1.874, 0.763, 8.407], [1.94, 2.366, 6.366], [7.279, 5.582, 10.156], [7.516, 5.625, 11.778], [10.326, 4.081, 6.218], [7.068, 9.426, 5.913], [8.041, 10.284, 8.512], [0.317, 2.795, 8.411], [5.312, 8.458, 10.185], [0.916, 7.997, 15.714], [9.375, 7.399, 7.463], [2.1, 6.208, 7.012], [9.219, 7.242, 5.845], [4.06, 9.236, 6.172], [2.875, 1.327, 7.217], [7.926, 4.009, 12.261], [3.12, 4.274, 8.437], [8.546, 5.795, 5.52], [4.363, 1.608, 11.226], [8.184, 10.278, 10.129], [1.636, 7.568, 6.239], [9.165, 1.673, 11.553], [5.764, 4.244, 8.412], [6.194, 5.976, 12.612], [1.595, 4.176, 12.231], [8.265, 1.59, 6.348], [4.048, 8.315, 9.188], [9.488, 0.114, 11.103], [4.58, 2.924, 10.302], [5.474, 0.434, 10.962], [0.289, 7.352, 5.313], [3.415, 0.221, 6.173], [8.863, 6.392, 12.169], [2.754, 9.104, 9.804], [9.588, 9.929, 8.177], [7.03, 9.162, 12.168], [7.822, 0.123, 14.338], [3.975, 7.752, 17.608], [7.849, 1.303, 7.927], [10.303, 8.498, 8.226], [2.657, 5.803, 8.486], [1.19, 5.464, 9.282], [7.112, 9.356, 7.545], [8.732, 4.411, 6.339], [4.313, 8.902, 7.723], [8.168, 8.371, 5.311], [0.675, 3.889, 9.592], [7.525, 3.012, 9.902], [0.502, 0.104, 10.53], [4.19, 2.051, 7.863], [7.878, 3.098, 5.846], [3.7, 9.545, 16.436], [4.908, 6.161, 14.904], [1.003, 5.681, 19.563], [7.978, 0.593, 19.711], [0.857, 4.156, 23.286], [2.998, 4.08, 13.016], [4.358, 4.156, 23.286], [0.858, 9.405, 23.287], [9.61, 1.746, 21.277], [6.108, 2.389, 15.152], [4.268, 0.541, 19.73], [7.858, 9.404, 23.286], [6.174, 0.293, 18.89], [4.514, 5.74, 16.721], [6.076, 7.041, 19.184], [4.359, 9.404, 23.286], [2.472, 7.058, 18.974], [6.109, 9.722, 21.467], [6.107, 1.748, 21.277], [9.609, 9.721, 21.466], [7.826, 5.981, 19.536], [5.695, 4.126, 17.404], [1.07, 4.297, 17.753], [2.607, 8.254, 22.857], [4.355, 6.964, 23.224], [0.75, 2.905, 19.104], [9.609, 3.005, 22.859], [3.797, 3.924, 15.541], [4.359, 5.589, 21.756], [7.86, 4.155, 23.287], [7.861, 6.963, 23.227], [4.36, 1.714, 23.233], [9.807, 6.891, 19.174], [2.608, 4.473, 21.468], [4.361, 6.112, 19.581], [0.681, 0.439, 19.649], [9.609, 4.469, 21.464], [6.109, 3.004, 22.86], [9.609, 8.253, 22.858], [7.248, 0.43, 17.131], [0.858, 6.963, 23.23], [4.36, 0.342, 21.761], [2.603, 7.0, 21.273], [8.234, 4.286, 15.541], [0.859, 1.714, 23.232], [4.811, 0.661, 17.407], [7.806, 4.795, 17.361], [0.304, 9.558, 17.994], [2.61, 1.752, 21.278], [6.285, 8.896, 18.683], [9.534, 1.808, 19.147], [2.608, 3.006, 22.861], [6.54, 6.531, 17.25], [0.598, 3.541, 16.006], [2.485, 1.336, 19.081], [6.11, 4.472, 21.468], [6.109, 6.997, 21.275], [4.712, 2.494, 16.642], [9.89, 0.853, 17.445], [0.865, 8.261, 19.573], [2.662, 5.499, 17.554], [7.86, 0.339, 21.759], [0.858, 5.591, 21.757], [2.256, 10.27, 17.767], [9.73, 5.418, 17.722], [7.858, 1.713, 23.229], [0.86, 0.342, 21.76], [10.284, 9.168, 15.953], [7.861, 5.588, 21.757], [9.612, 6.997, 21.275], [6.108, 8.254, 22.856], [2.61, 9.725, 21.469], [5.436, 9.108, 15.468], [8.29, 2.986, 18.05], [1.133, 7.628, 17.34], [2.126, 2.668, 14.73], [10.404, 6.606, 10.917], [5.466, 0.47, 14.112], [3.582, 0.96, 15.282], [4.666, 9.108, 12.783], [5.693, 7.632, 13.884], [8.368, 1.854, 15.934], [2.343, 8.668, 15.299], [9.83, 5.179, 14.002], [2.902, 2.711, 17.725], [7.867, 8.05, 14.318], [5.118, 4.211, 13.678], [7.618, 8.864, 16.452], [9.033, 8.428, 18.234], [9.469, 9.685, 12.449], [0.971, 5.642, 12.176]]}, "run_times": ["melt and quench of 2 cells with the learned potential PET-MAD, 64 runs (163 atoms): 2,871 to 4,697 s each on 4 vCPUs (AMD EPYC).", "r²SCAN relaxation in VASP, 126 runs (163 atoms): 988 to 4,144 s each on 16 vCPUs (AMD EPYC, Intel Xeon).", "HSE06 single point in VASP, 4 runs (163 atoms): 1,244 to 1,640 s each on 16 vCPUs (AMD EPYC, Intel Xeon)."]}